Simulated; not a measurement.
{"formula": "KNaAgBr3", "space_group": "P2_1/m", "property": "band gap", "method": {"name": "HSE06, without phonons or spin–orbit coupling, but for the values that name the coupling", "program": "dft", "known_error": "In our tests on 80 compounds of Cu or Ag, HSE06 missed the measured gap by 0.35 eV on average, and was usually too narrow."}, "structure": {"cell": {"a": 8.704, "b": 4.289, "c": 9.716, "beta": 105.69}, "sites": [["K", "2e", 0.2053, 0.25, 0.228], ["Na", "2e", 0.661, 0.25, 0.1368], ["Ag", "2e", 0.0896, 0.25, 0.5877], ["Br", "2e", 0.0967, 0.25, 0.863], ["Br", "2e", 0.548, 0.25, 0.83], ["Br", "2e", 0.7539, 0.25, 0.4816]], "relaxed_in": "r²SCAN+rVV10", "starting_structure": "a calculated one from the Alexandria database"}, "values": {"band_gap_eV": 3.59, "gap_type": "direct", "valence_top_at": "Γ", "conduction_bottom_at": "Γ", "least_direct_gap_eV": 3.59, "band_gap_with_spin_orbit_eV": 3.52}, "ground_state": {"method": "r²SCAN+rVV10", "program": "dft", "energy_above_hull_meV_per_atom": 33, "band_gap_eV": 2.74, "magnetic_order": "none"}, "notes_on_the_results": {"notes": ["The gap with spin–orbit coupling is HSE06's, less the 0.07 eV that the coupling takes from the gap in r²SCAN on this structure."]}, "run_times": {"this_property": ["HSE06 single point with band energies (12 atoms, 30 k-points, bands at 5 k-points): 29 s on 16 vCPUs (Intel Xeon).", "r²SCAN single point, 2 runs (12 atoms): 5 s (30 k-points) and 13 s (120 k-points) on 4 vCPUs (AMD EPYC).", "r²SCAN single point with band energies (12 atoms, 30 k-points, bands at 72 k-points): 11 s on 16 vCPUs (Intel Xeon).", "r²SCAN single point with band energies (12 atoms, 30 k-points, bands at 11 k-points): 15 s on 4 vCPUs (Intel Xeon).", "r²SCAN+SOC single point with band energies (12 atoms, 30 k-points, with a search for the band edges over many further k-points): 16 s on 16 vCPUs (Intel Xeon).", "Together these used 17 vCPU-minutes.", "Of these, the runs added for a study of the band edges with spin–orbit coupling (methods run: r²SCAN, r²SCAN+SOC) used 9.4 vCPU-minutes.", "A calculation may also rest on runs that weren't added for it."]}}